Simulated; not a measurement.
{"fragment": "Cu(vtms)", "formula": "CuSiC5H12", "abbreviations": {"vtms": "vinyltrimethylsilane, SiC5H12"}, "face": "θ-CuAl₂(001)", "about": "Part of a network of reactions for the thermal atomic layer deposition of CuAl2 on itself. The slab was cut from the crystal at rev-vdW-DF2's lattice (a = 6.044, c = 4.870 Å), and is 7.1 Å thick, with its lowest 55% of atoms held and Al outermost. In rev-vdW-DF2 it had the lowest surface energy of 29 endings of 9 low-index faces that aren't polar, each in its smallest cell, at chemical potentials midway between those of the film's equilibria with its two neighbouring solids. In rev-vdW-DF2's tests of this slab with Cl, CO and an adatom, a finer k-mesh than the energies' moved an energy of adsorption by up to 0.07 eV (5.8%), a wider cell (where the site was the same) by 0.02 eV (1.8%), and more held layers by 0.10 eV (8.0%), where the percentages are of those energies' mean size. The film is taken to be this form of the crystal, though it may grow in another, or be amorphous.", "method": "Plane-wave PAW DFT. rev-vdW-DF2 made the structures and vibrations, from starts that learned potentials proposed, and r²SCAN+rVV10, optB88-vdW and RPBE are single points on those structures. optB88-vdW is close kin to rev-vdW-DF2, so their agreement shows little, and RPBE has no dispersion, so it binds large fragments too weakly. A star marks what is adsorbed. Each fragment is alone in its cell on a clean face, where a film that grows is crowded and rough. Energies are electronic, with no zero-point energy unless they say so. The slab is Al64Cu24, with its lowest 48 atoms held, in a cell of 1.46 nm² by 27.5 Å, with a dipole correction. Its k-mesh is 3×3 for structures and 3×3 for energies, which are extrapolated from a Gaussian smearing of 0.2 eV. Each energy had a search for lower electronic states. rev-vdW-DF2's also tested for a magnet, and the other methods have spin only where it found one. Free molecules and solids were relaxed in rev-vdW-DF2 too, in cells and meshes of their own, and each method has one cutoff for them and the slab. Atoms count as bonded within 1.22 times the sum of their covalent radii plus 0.1 Å, and hollows of different stacking aren't told apart. Wavenumbers are with the slab held still, so by the reduced mass the stretch of a bond to one of its atoms is too low, by up to about half where that atom is much the lighter.", "search": "The learned potential PET-MAD relaxed 112 starts, which were made by docking it at random sites. It then tried 96 changes to the lowest. Another learned potential relaxed 144 more starts. DFT relaxed 5 of the proposed structures.", "known_errors": ["Against 9 binding energies of H, O and small molecules on Ru, Rh and Ir, derived from measurements, the mean absolute error was 0.33 eV (29% of the mean size) in rev-vdW-DF2, 0.49 (43%) in r²SCAN+rVV10, 0.33 (29%) in optB88-vdW and 0.29 (25%) in RPBE. In rev-vdW-DF2, all of them were too strong. RPBE's error is mostly that of NH₃ and two alkanes, which it binds too weakly or not at all. In rev-vdW-DF2, 7 differences between them of over 0.2 eV (0.61 on average) were 25% off, and 100% had the right sign. So rev-vdW-DF2 missed our pass mark (0.2 eV and 25%, with differences under 50% off and 85% right in sign). Trends between faces are barely tested. No measured case had a halogen, a precursor or a large ligand, or was on Mo or a compound.", "In all 26 whole reactions that were checked against tabulated enthalpies (of metal halides, carbonyls and RuO₄), all four methods put the way from the gaseous precursor to the film too far uphill, by a mean 1.6 to 1.9 eV a molecule (47% to 57% of the mean size). Their spread doesn't show this error, and how it's shared among the steps is unknown.", "A random 75 early fragments were searched again, about three times as hard and from another seed. In rev-vdW-DF2 that found a state over 0.1 eV lower (3% of a mean formation energy) in 6 of them, by at most 0.8 eV. The larger ones among them had had about 50 to 65 starts on PET-MAD, where later ones have 112."], "formation_energy_eV": {"reaction": "Cu(solid) + 5 CH4(g) + SiH4(g) → Cu(vtms)* + 6 H2(g)", "rev-vdW-DF2": 2.26, "r²SCAN+rVV10": 2.53, "optB88-vdW": 2.16, "RPBE": 3.49, "range": "1.33 eV, 51% of their mean size (0.37 eV without RPBE)", "signs": "agree"}, "in_rev-vdW-DF2": {"bonded": "Cu to 4 Al and 1 Cu", "bonds_to_the_slab_Å": {"Cu1–Cu(s)": [2.37], "Cu1–Al(s)": [2.52, 2.55, 2.58, 2.62]}, "own_bonds_Å": {"Cu1–C2": 2.08, "Cu1–C5": 2.06, "C2–C5": 1.41, "C5–Si7": 1.88, "Si7–C8": 1.89, "Si7–C12": 1.88, "Si7–C16": 1.88}, "bader_charge_e": -0.74, "bader_charges_e": {"Cu1": -0.56, "C2": -0.15, "C5": -0.78, "Si7": 2.79, "C8": -0.69, "C12": -0.72, "C16": -0.71}, "work_function_eV": {"clean": 4.06, "with_it": 3.81}, "d_band_centre_of_the_bonded_atoms_when_clean_eV": -3.8, "largest_move_of_a_slab_atom_Å": 0.18, "wavenumbers_cm-1": "16 30 46 65 77 110 122 127 136 147 164 176 186 206 208 239 334 360 418 569 641 658 661 674 680 741 742 824 830 834 880 895 993 1197 1231 1232 1240 1296 1396 1396 1400 1407 1413 1417 1457 2919 2926 2938 2983 2989 2994 3000 3004 3010 3011 3014 3091", "poses_and_their_eV_above_it_on_the_structures_mesh": [["Cu to 4 Al and 1 Cu", 0.0], ["Cu to 4 Al and 1 Cu; C to 1 Al (×2)", 0.14], ["Cu to 4 Al and 2 Cu; C to 1 Al (×2)", 0.26], ["Cu to 4 Al and 2 Cu; C to 1 Al (×2)", 0.29]], "structure_Å": "Cu1 0.00 0.00 1.28; C2 0.64 -0.80 3.10; H3 0.09 -1.73 3.28; H4 1.73 -0.90 3.07; C5 0.03 0.45 3.30; H6 0.70 1.31 3.36; Si7 -1.64 0.67 4.15; C8 -1.24 0.85 5.99; H9 -0.59 1.71 6.18; H10 -2.17 0.99 6.58; H11 -0.74 -0.05 6.37; C12 -2.49 2.25 3.58; H13 -1.80 3.10 3.60; H14 -2.88 2.15 2.56; H15 -3.34 2.49 4.24; C16 -2.74 -0.83 3.91; H17 -3.03 -0.96 2.85; H18 -2.24 -1.76 4.24; H19 -3.66 -0.72 4.50; Cu(s) 0.03 0.01 -1.08; Al(s) -2.07 -0.94 0.05; Al(s) -0.96 2.04 0.16; Al(s) 0.97 -2.05 0.12; Al(s) 2.10 0.98 0.05"}, "run_times": ["a search for a fragment's poses with the learned potential PET-MAD (107 atoms): 1,097 s on 16 vCPUs (AMD EPYC).", "relaxations with a learned potential, and not DFT (107 atoms): 43 s on one shared H100.", "rev-vdW-DF2 relaxation of a slab, 5 runs (107 atoms): 218 to 449 s each on 32 vCPUs (AMD EPYC, Intel Xeon).", "rev-vdW-DF2 relaxation of a slab (88 atoms): 45 s on 16 vCPUs (AMD EPYC).", "rev-vdW-DF2 single point on a slab, with a search for lower electronic states, 3 runs (88 to 107 atoms): 40 to 375 s each on 16 vCPUs (AMD EPYC).", "r²SCAN+rVV10 single point on a slab, with a search for lower electronic states, 2 runs (88 to 107 atoms): 124 to 153 s each on 16 vCPUs (AMD EPYC).", "optB88-vdW single point on a slab, with a search for lower electronic states, 2 runs (88 to 107 atoms): 56 to 90 s each on 16 vCPUs (AMD EPYC).", "RPBE single point on a slab, with a search for lower electronic states, 2 runs (88 to 107 atoms): 32 to 68 s each on 16 vCPUs (AMD EPYC).", "rev-vdW-DF2 force constants of an adsorbate by finite differences in the DFT code, 4 runs (107 atoms): 1,106 to 1,458 s each on 16 vCPUs (AMD EPYC)."]}